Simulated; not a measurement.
{"formula": "La4GeP2S", "space_group": "P2/m", "property": "relaxed structure and formation energy", "method": {"name": "r²SCAN+rVV10", "program": "dft"}, "notes": ["A learned potential took the relaxation's first steps, and DFT finished it. No distortion of lower symmetry was looked for, except any that an order of spins or orbitals brings, so the crystal may be unstable against one.", "The hull is built from a list of measured and predicted phases of these elements, in the same method. Most of those were relaxed by a learned potential and then loosely by DFT, which in a few left the potential's cell as it was.", "The states at the Fermi level are averaged over about 0.1 eV.", "A label such as La1 counts that element's sites, in the structure's order.", "Our list of phases has no other structure of this formula, so none was compared."], "structure": {"cell": {"a": 7.419, "b": 4.275, "c": 7.436, "beta": 109.34}, "sites": [["La", "2m", 0.2466, 0, 0.7442], ["La", "2n", 0.2532, 0.5, 0.2551], ["Ge", "1a", 0, 0, 0], ["P", "1f", 0, 0.5, 0.5], ["P", "1g", 0.5, 0, 0.5], ["S", "1e", 0.5, 0.5, 0]], "relaxed_in": "r²SCAN+rVV10", "before_relaxation": {"source": "a calculated one from the Alexandria database", "space_group": "P2/m", "cell": {"a": 7.43, "b": 4.27, "c": 7.448, "beta": 109.3}, "sites": [["La", "2m", 0.2473, 0, 0.7435], ["La", "2n", 0.2545, 0.5, 0.2566], ["Ge", "1a", 0, 0, 0], ["P", "1f", 0, 0.5, 0.5], ["P", "1g", 0.5, 0, 0.5], ["S", "1e", 0.5, 0.5, 0]]}}, "values": {"formation_energy_eV_per_atom": -1.782, "energy_above_hull_meV_per_atom": 28, "cohesive_energy_eV_per_atom": 5.68, "band_gap_eV": 0.0, "states_at_fermi_level_per_eV_per_atom": 0.15, "unenhanced_sommerfeld_coefficient_mJ_per_K2_per_mol_of_atoms": 0.34, "density_g_per_cm3": 5.39, "volume_Å3_per_atom": 27.81, "magnetic_order": "none", "dimensions_of_bonding": 3, "is_polar": false, "nearest_neighbours_Å": {"La–P": 3.0, "La–Ge": 3.04, "La–S": 3.04}, "neighbours": {"La1": "3 P (2 at 3.00 and 1 at 3.02 Å), 1 Ge at 3.04 Å and 2 S at 3.06 Å", "La2": "3 P (2 at 3.00 and 1 at 3.02 Å), 1 S at 3.04 Å and 2 Ge at 3.06 Å [LaP₃S, with angles of 90, 91 and 179°]", "Ge": "6 La (2 at 3.04 and 4 at 3.06 Å) [octahedron]", "P1": "6 La (4 at 3.00 and 2 at 3.02 Å)", "P2": "6 La (4 at 3.00 and 2 at 3.02 Å)", "S": "6 La (2 at 3.04 and 4 at 3.06 Å)"}, "lowest_mixture_of_other_formulas": [{"formula": "La3P2S", "space_group": "Immm", "share_of_atoms": 0.75, "formation_energy_eV_per_atom": -2.094, "structure_is_from": "Alexandria"}, {"formula": "LaGe", "space_group": "Cmcm", "share_of_atoms": 0.25, "formation_energy_eV_per_atom": -0.961, "structure_is_from": "the Materials Project"}], "energy_above_that_mixture_meV_per_atom": 28}, "notes_on_the_results": {"notes": ["Through its 3 P and 2 S, La1 shares edges with 8 La, and corners with 9 La (La–P/S–La 91 to 180°). Through its 3 P and 1 S, La2 shares edges with 5 La, and corners with 10 La (La–P/S–La 91 to 180°). That count leaves out Ge.", "The formation energy is relative to double hcp La, diamond Ge, black P (measured enthalpies usually start from red P or else from white P, which lies higher) and orthorhombic S₈.", "No lower state came from starting with parallel or opposed spins.", "It has no gap, as the valence and conduction bands overlap, by at least 0.58 eV."], "on_the_method": {"known_error": "On compounds with a large volume per atom in our tests, it missed measured formation enthalpies by 0.06 eV per atom and volumes by 1.7% on average. Its competing phases and elements may have used any of our builds. Put on one zero, their energies agreed within 0.13 meV per atom in nine of ten, but about one magnetic run in fifty ended in another state."}}, "run_times": {"relaxation_and_ground_state": ["The learned potential PET-MAD, first guess at the structure, which DFT may not use (8 atoms): 10 s on 4 vCPUs (AMD EPYC).", "r²SCAN+rVV10 single point, 2 runs (8 atoms): 12 s (128 k-points, light settings) and 14 s (48 k-points, spin-polarised) on 4 vCPUs (AMD EPYC).", "r²SCAN+rVV10 single point, 8 runs: from 7 s (8 atoms, 384 k-points) to 12 s (16 atoms, 64 k-points, spin-polarised, light settings) on 16 vCPUs (AMD EPYC), summing to 77 s.", "r²SCAN+rVV10 relaxation (8 atoms, 168 k-points, 4 steps): 11 s on 16 vCPUs (AMD EPYC).", "r²SCAN+rVV10 single point with band energies, 3 runs (8 atoms, 224 k-points): from 8 s (bands at 15 k-points) to 15 s (bands at 311 k-points) on 16 vCPUs (AMD EPYC), summing to 32 s.", "Together these used 34 vCPU-minutes."]}}